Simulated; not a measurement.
{"formula": "Ti2TaPt3", "space_group": "Imma", "property": "plasma frequency and Fermi velocity", "method": {"name": "r²SCAN", "program": "The DFT code and BoltzTraP2 26.3.1", "known_error": "In our tests on 28 metals, its plasma frequencies missed the measured ones by 13% in the median and were mostly too high, most of all in the magnets Fe and FeSn, at 1.7 and 2.6 times the measured."}, "notes": ["BoltzTraP2 interpolated the bands from 1258 irreducible k-points. The sums over the Fermi surface are at 300 K, without spin–orbit coupling. The plasma frequency is Drude's, unscreened. All electrons are taken to have one mean free path λ, which isn't calculated. Correlations that make electrons heavier are left out.", "These are the figures of the magnetic order that is given, and can change much with that order.", "The remaining notes are on the crystal's structure and ground state.", "r²SCAN can give a metal moments that are too large, or that the real one lacks, and can choose the wrong order."], "caution": "The crystal's structure or ground state is in some doubt; see the notes after the results.", "structure": {"cell": {"a": 3.974, "b": 7.929, "c": 11.888}, "sites": [["Ti", "4e", 0, 0.25, 0.1659], ["Ti", "4e", 0, 0.25, 0.5025], ["Ta", "4e", 0, 0.25, 0.8313], ["Pt", "4a", 0, 0, 0], ["Pt", "8h", 0, 0.0047, 0.3339]], "relaxed_in": "r²SCAN", "starting_structure": "a calculated one from the Alexandria database"}, "values": {"plasma_frequency_eV": 5.12, "rms_fermi_velocity_1e5_m_per_s": 5.04, "resistivity_times_mean_free_path_1e-16_ohm_m2": 10.3, "lowest_plasma_frequency_eV": 4.37, "highest_plasma_frequency_eV": 6.01, "resistivity_times_mean_free_path_along_best_axis_1e-16_ohm_m2": 8.05, "resistivity_times_mean_free_path_along_worst_axis_1e-16_ohm_m2": 13.3, "spin_polarisation_of_current_percent": 9}, "ground_state": {"method": "r²SCAN", "program": "dft", "energy_above_hull_meV_per_atom": 22, "magnetic_order": "ferromagnetic", "kind_of_order_is_decided_in_this_method": false}, "notes_on_the_results": {"notes": ["The plasma frequency is 6.01 eV along b, 4.84 along a and 4.37 along c, with a root mean square of 5.12.", "The resistivity times λ is 8.05 × 10⁻¹⁶ Ω m² along b, 10.8 along a and 13.3 along c, with a harmonic mean of 10.3.", "The mean plasma frequency is 3.78 eV for the majority spin and 3.45 eV for the minority spin, which add in squares. In these sums the two spins have 0.34 and 0.27 states per eV and atom, with root-mean-square velocities of 5.00 and 5.10 × 10⁵ m/s. With one relaxation time, the current's spin polarisation is 9%, in favour of the majority spin.", "The remaining notes are on the crystal's structure and ground state.", "The magnetic order is undecided, since the lowest states are too close to rank with confidence."]}, "run_times": {"this_property": ["r²SCAN single point with band energies, 9 runs (12 atoms, 540 k-points, spin-polarised): from 31 s (bands at 76 k-points) to 1.7 min (bands at 419 k-points) on 16 vCPUs, summing to 8.8 min.", "BoltzTraP2, band interpolation and Boltzmann transport, 4 runs (12 atoms, 17 bands): from 9 s (76 irreducible k-points) to 20 s (1,258 irreducible k-points) on 4 vCPUs (AMD EPYC), summing to 50 s.", "Together these used 2.4 vCPU-hours."]}}